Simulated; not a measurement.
{"formula": "KNa2SnF8", "space_group": "P2/m", "property": "refractive index and optical absorption", "method": {"name": "r²SCAN by independent particles, moved to HSE06's gap, without excitons, local fields, phonons or spin–orbit coupling", "program": "dft", "known_error": "We have no test on magnets, and in our tests on 54 other crystals with direct gaps over 1.2 eV, it missed the refractive index measured below the gap by 3% on average."}, "notes": ["In a magnet one shift for all transitions is crude, and those within an ion's own shell, which colour many such crystals, are missing.", "The onsets share the error of HSE06's gap. We have no test on such magnets, and in our tests on 44 magnetic insulators of 3d metals HSE06 missed the measured gap by 0.7 eV on average.", "The remaining notes are on the crystal's structure and ground state.", "Where the moments lie on non-metals, the gap in r²SCAN can be far narrower than a hybrid functional's.", "r²SCAN can choose the wrong magnetic order, or give one to a crystal that really has none."], "caution": "Some of these results are doubtful; see the notes after them.", "structure": {"cell": {"a": 4.98, "b": 7.55, "c": 4.988, "beta": 90.88}, "sites": [["K", "1a", 0, 0, 0], ["Na", "2l", 0.5, 0.2781, 0.5], ["Sn", "1b", 0, 0.5, 0], ["F", "2m", 0.3089, 0, 0.4485], ["F", "2n", 0.2487, 0.5, 0.3125], ["F", "4o", 0.2144, 0.3079, 0.8408]], "relaxed_in": "r²SCAN", "starting_structure": "a calculated one from the Alexandria database"}, "values": {"refractive_index_at_long_wavelengths": 1.39, "electronic_permittivity": 1.92, "refractive_index_at_589_nm": 1.4, "refractive_index_at_589_nm_by_polarisation": {"at 15° from c": 1.34, "along b": 1.35, "at 16° from a": 1.49}, "birefringence_at_long_wavelengths": 0.125, "birefringence_at_589_nm": 0.147, "abbe_number": 41, "onset_of_direct_absorption_at_1_per_μm_eV": 4.47, "onset_above_band_gap_eV": 0.01, "onset_of_direct_absorption_at_10_per_μm_eV": 4.87, "direct_absorption_at_589_nm_per_μm": 0, "efficiency_of_an_ideal_solar_cell_0.5_μm_thick_by_direct_absorption_percent": 0.0}, "ground_state": {"method": "r²SCAN", "program": "dft", "energy_above_hull_meV_per_atom": 21, "magnetic_order": "antiferromagnetic"}, "notes_on_the_results": {"notes": ["Every transition is moved up by 1.96 eV, which makes the least direct gap 4.47 eV, as in HSE06. That is also its band gap, to within 0.02 eV.", "The transition across r²SCAN's least direct gap is weak: its Kane energy 2|p|²/m is 0.01 eV, as a mean over polarisations. No transition at that point up to 3.0 eV higher has a mean Kane energy of 1 eV.", "Some polarisation reaches 1 per μm at 4.47 eV, but from 6.23 to 8.00 eV none does, and only at 8.97 eV do they all. The first polarisation lies at 10° from a and the last along b, 90° apart. In between, the strongest absorption falls back to 0.00 per μm, at 6.52 eV.", "Up to 11 eV, the mean ε₂, smoothed by 0.1 eV, has peaks of 0.59 at 4.9 eV, 3.2 at 5.7 eV and 0.79 at 10.0 eV.", "A weaker band lies below the main absorption, and the onset at 1 per μm may be either's."]}, "run_times": {"this_property": ["HSE06 single point with band energies (24 atoms, 24 k-points, bands at 5 k-points, spin-polarised): 95 s on 16 vCPUs (Intel Xeon).", "r²SCAN single point with independent-particle optics (24 atoms, 112 k-points, 56-point k-mesh for the optics, 175 bands, k·p interpolation between the k-points, spin-polarised): 86 s on 16 vCPUs (Intel Xeon).", "r²SCAN single point with independent-particle optics (24 atoms, 112 k-points, 1 k-point for the optics, 40 empty bands, spin-polarised): 68 s on 16 vCPUs (Intel Xeon).", "Together these used 66 vCPU-minutes."]}}